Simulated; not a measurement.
{"formula": "BiSnF5", "space_group": "C2/c", "property": "Mössbauer parameters", "of": {"nucleus": "119Sn"}, "method": {"name": "r²SCAN", "program": "dft", "known_error": "In our tests its isomer shifts missed 27 measured ones by 0.12 mm/s on average, and its splittings were typically a quarter off, and too large for tin(II)."}, "notes": ["The parameters are for atoms at rest. Velocities are for the γ ray of 23.87 keV. The splitting has the sign of eQVzz, for the excited level's tabulated quadrupole moment Q of −132 mb (Stone, IAEA, INDC(NDS)-0833, 2021).", "The isomer shift is against CaSnO₃ or SnO₂, from the density at the nucleus by a straight line that is fitted to the measured shifts of 27 sites. How well it ranks similar crystals hasn't been tested.", "Spin–orbit coupling is left out, which can move the gradients at and beside Bi and Sn. In our tests it moved some heavy elements' by next to nothing, and Bi's in Bi₂Se₃ by over half.", "The remaining notes are on the crystal's structure and ground state.", "Without spin–orbit coupling, the gap in r²SCAN of a compound of Pb, Bi or Po can be far wider than the real one, as it is in PbTe and Bi₂Te₃.", "With spin–orbit coupling a gap in r²SCAN is usually too narrow, so it needn't be nearer the real one than the gap without."], "structure": {"cell": {"a": 9.002, "b": 7.538, "c": 8.737, "beta": 109.06}, "sites": [["Bi", "4a", 0, 0, 0], ["Sn", "4e", 0, 0.4839, 0.25], ["F", "4e", 0, 0.9211, 0.25], ["F", "8f", 0.0535, 0.2822, 0.108], ["F", "8f", 0.256, 0.07, 0.5847]], "relaxed_in": "r²SCAN", "starting_structure": "a calculated one from the Alexandria database"}, "values": {"sites": {"Sn": {"isomer_shift_mm_per_s": 3.53, "quadrupole_splitting_mm_per_s": 1.4, "Vzz_1e21_V_per_m2": -16.2, "asymmetry": 0.51, "Vzz_axis": "along b"}}}, "ground_state": {"method": "r²SCAN", "program": "dft", "energy_above_hull_meV_per_atom": 92, "magnetic_order": "none"}, "notes_on_the_results": {"notes": ["By Löwdin's projections, Sn's valence shell holds 1.80 s and 1.06 p electrons, of which the p orbital along the axis of Vzz holds 0.48 electrons, and the two across it 0.29 each on average. These counts move charge from anions to cations, so they compare only between sites with like neighbours, and to about 0.03 electron. In our tests an imbalance of under 0.2 electron followed the gradient poorly. In a few test crystals an s electron was worth about +3.6 mm/s of shift, and a p electron −0.4."]}, "run_times": {"this_property": ["r²SCAN single point with electric field gradients (14 atoms, 147 k-points): 7 s on 16 vCPUs (AMD EPYC).", "r²SCAN single point (14 atoms, 147 k-points): 8 s on 16 vCPUs (AMD EPYC).", "Together these used 4.0 vCPU-minutes."]}}